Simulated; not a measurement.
{"formula": "Na2Y3AgSe6", "space_group": "C2/m", "property": "electric field gradients and quadrupole couplings", "method": {"name": "r²SCAN+rVV10", "program": "dft", "known_error": "In our tests on 74 crystals, 83 quadrupole couplings of various elements lay typically 10% from the measured ones, and within 25% four times in five, though small ones can be far off."}, "notes": ["The gradients are for atoms at rest. Vzz is the tensor's principal value of largest size. A coupling is the size of eQVzz/h, for the isotope's tabulated quadrupole moment Q (Stone, IAEA, INDC(NDS)-0833, 2021). A site's number counts its element's sites in the structure's order.", "The remaining notes are on the crystal's structure and ground state.", "r²SCAN+rVV10 puts Cu's and Ag's filled d levels too high, so such a compound's gap is typically 0.6 to 1.1 eV too narrow, and can close."], "values": {"sites": {"Na": {"Vzz_1e21_V_per_m2": -0.027, "asymmetry": 0.08, "Vzz_axis": "at 52° to its shortest bond (to Se)", "isotope": "23Na", "quadrupole_coupling_size_MHz": 0.068, "highest_NQR_line_MHz": 0.034}, "Ag": {"Vzz_1e21_V_per_m2": -0.76, "asymmetry": 0.06}, "Y1": {"Vzz_1e21_V_per_m2": 1.22, "asymmetry": 0.39}, "Y2": {"Vzz_1e21_V_per_m2": 0.95, "asymmetry": 0.53}, "Se1": {"Vzz_1e21_V_per_m2": 4.28, "asymmetry": 0.13}, "Se2": {"Vzz_1e21_V_per_m2": 4.33, "asymmetry": 0.1}}}, "structure": {"cell": {"a": 7.117, "b": 12.335, "c": 7.138, "beta": 109.44}, "sites": [["Na", "4g", 0, 0.333, 0], ["Ag", "2a", 0, 0, 0], ["Y", "2d", 0, 0.5, 0.5], ["Y", "4h", 0, 0.1663, 0.5], ["Se", "4i", 0.2443, 0, 0.738], ["Se", "8j", 0.2468, 0.3342, 0.7378]], "relaxed_in": "r²SCAN+rVV10", "starting_structure": "a calculated one from the Alexandria database"}, "ground_state": {"method": "r²SCAN+rVV10", "program": "dft", "energy_above_hull_meV_per_atom": 17, "magnetic_order": "none"}, "run_times": {"this_property": ["r²SCAN+rVV10 single point with electric field gradients (12 atoms, 135 k-points): 16 s on 16 vCPUs (Intel Xeon)."]}}